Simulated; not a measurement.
{"subject": "A step of wet etching: the Ge–Ge bond of Ge(GeH₃)(OH)₂–GeH₃, attacked in water by two HF, with 3 further water molecules", "context": "The cluster is a free molecule that stands for one site of germanium, with no lattice to hold it. The etchant is met in concentrated HF. Clusters and etchants are crossed systematically, so this needn't be a workable etch, and one step's rate isn't a film's etch rate.", "cluster_smiles": "[OH][Ge:1]([OH])([GeH3])[GeH3:2]", "etchant_smiles": "[FH:3].F", "numbered_atoms": "1 is the centre, 2 leaves it, and 3 or an atom like it attacks. Protons on N, O, S and halogens are free to move, so the names are of the starting forms.", "total_charge": 0, "method": {"search": "A learned potential (OrbMol-v2), with a correction for the solvent that we fitted to DFT, searched at random for the complexes, intermediates and saddles, with protons passing directly or by way of the other molecules. It kept only paths on which the named etchant breaks the named bond, though a water may bind the centre too, and which leave the cluster's other bonds whole. So an attack by another of the molecules, on another bond or on a capping group may be faster. Most of that search ran on a quicker network that we taught to copy the potential, which then refined the lowest. All structures are closed shells, so no path by way of radicals, or of the solid's own electrons and holes, was searched.", "structures_and_vibrations": "B3LYP-D4 in PySCF, in a C-PCM continuum of water with SMD's radii (but at least 2 Å for metals), then converged the lowest candidates, followed each saddle downhill to both its ends by relaxations in short steps, and gave the vibrations, by differences of its forces. Its basis is def2-SVP on H to F, and def2-TZVP on heavier atoms without the main groups' f functions, with diffuse functions on N, chalcogens and halogens. Every structure, vibration and energy here is from DFT or beyond. ", "energies": "Final energies are single points by PySCF, in the def2-TZVPD basis with density fitting, in SMD's continuum of water at 25 °C, with SMD18's radii for Br and I and at least 2 Å for each metal. Elements past Kr have def2's scalar-relativistic core potentials, and there is no other relativity, no spin–orbit coupling and no counterpoise correction. The second continuum is C-PCM, with 1.2 times the van der Waals radii (1.32 Å for H, and at least 2.4 Å for metals) and no surface tensions. The values in a vacuum are on the same structures. There most ions with two or more negative charges don't bind their last electrons, which only the basis holds in. CCSD(T) is a composite estimate of its basis limit in a vacuum, with ωB97M-V's solvation energy added: Hartree–Fock in quadruple zeta, MP2's correlation extrapolated from triple and quadruple zeta (both by PySCF), and Psi4's DLPNO-CCSD(T) less its local MP2 in triple zeta, with its normal cut-offs, but for a tight one on pairs and looser ones on triples. The bases are jun-cc-pV(n+d)Z for H, B to F and Al to Cl, cc-pwCVnZ for the d block, and aug-cc-pwCVnZ less its highest diffuse shell for the heavier p block, with core potentials from Cu on. The d block's outer cores and the heavier p block's d shells are correlated, and other cores are frozen. On 14 small reactions of ours, the local approximation was 0.014 eV (0.6% of their mean size) from canonical CCSD(T) on average, and at most 0.04 eV (3%), and bound every complex a little too weakly.", "charges_and_bond_orders": "Charges, Wiberg's bond orders (both in intrinsic atomic orbitals) and frontier levels are ωB97M-V's in SMD. Atoms are numbered by their lines in that point's own structure, and angles are in degrees.", "free_energies": "A free energy adds to each method's energy the zero-point and thermal terms of a rigid rotor and harmonic oscillator, with Grimme's free-rotor entropy for soft modes, at 1 mol/L. Each state is the lowest arrangement that was found for it, with no symmetry number or entropy of conformers, so values are for one bond. Changes of conformer and of hydrogen bonds, the moves of protons away from an intermediate's centre or within the reactants' and products' complexes, and a metal's uptake of water are all taken to be fast.", "barriers_and_rates": "The barrier is the largest rise in free energy along the path, from the separate reactants, their complex, or any intermediate that is reached before that rise's top. B3LYP-D4, with estimated thermal terms, judges which minima off the path are so reached. But where such a minimum seemed deep enough to raise the barrier, and its way in lay within about 30 kJ/mol of that top, ωB97M-V at 25 °C settles it for all methods. Every method's barrier is along the path that is lowest by ωB97M-V, which needn't be its own lowest. Rates are Eyring's, with no tunnelling or recrossing. The continuum is that of pure water at 25 °C at every temperature, which is a rough stand-in for a hot or concentrated bath, and its own entropy is counted in the energy. Bringing molecules together costs a gas's entropy here, so a barrier from the separate reactants probably grows too fast with temperature, by roughly 15 kJ/mol in 100 K, and these rates give no reliable activation energy."}, "known_errors": "These calculations missed their check against measurements, in every method. On 31 measured rates of molecules in water, ωB97M-V's barriers are 13 kJ/mol (17%) off on average, which is over a hundredfold in rate. It orders 49 of 53 clearly different pairs of molecules' rates rightly, but its differences are about as far off as the measured ones are large. Against 19 etch rates of Si, Ge and their compounds, each taken as one site's barrier, it's 27 kJ/mol (30%) off, and orders only 16 of 21 clear pairs rightly, so it doesn't predict selectivities. Its 22 activation energies are 30 kJ/mol (51%) too low on average. No molecule tested an oxidation, fluoride's attack on Si, or any bond of Si or Ge but Si–O, and nothing tested HfO₂, ZrO₂, a low-k film or any III–V compound but AlN. For bonds of Ge, ωB97M-V rightly makes SiGe slower than Si in TMAH, but with a barrier 40 kJ/mol (46%) too high. That of Ge in H₂O₂ is 57 (83%) too high, which wrongly makes it slower than Si there, though it really etches far faster. In our own tests, three new searches in place of the one, with an earlier and less thorough way of following them up, moved 102 barriers by 4 kJ/mol (6%) on average, 13 of them by over 10, and by at most 26. Converging and vibrating the structures again in a triple-zeta basis on every atom moved 21 smaller cases' barriers by 1.2 kJ/mol (1.4%) on average, and by at most 4. The forces leave out the grid's response. Adding it, on a finer grid, moved 34 structures' free energies by 0.3 kJ/mol on average (0.4% of a typical barrier), and by at most 3.", "separate_reactants": {"about": "The zero of every level is the cluster alone at 1 mol/L, and the etchant together with its waters at 1 mol/L, each in the continuum. That leaves out the coming together of HF and HF from a dilute bath, whose free energy is +4 kJ/mol by ωB97M-V at 1 mol/L, from three waters round each.", "cluster": {"centre": "Ge2", "centre's_charge": 0.92, "centre's_neighbours": [{"atoms": "Ge2–Ge5", "group": "GeH₃, which leaves", "length_ang": 2.448, "bond_order": 0.93, "charge": 0.25}, {"atoms": "Ge2–O1", "group": "OH", "length_ang": 1.833, "bond_order": 0.74, "charge": -0.89, "hydrogen_bonds_accepted": 0, "angle_from_the_leaving_atom": 109}, {"atoms": "Ge2–O3", "group": "OH", "length_ang": 1.833, "bond_order": 0.74, "charge": -0.89, "hydrogen_bonds_accepted": 0, "angle_from_the_leaving_atom": 109}, {"atoms": "Ge2–Ge4", "group": "GeH₃", "length_ang": 2.439, "bond_order": 0.95, "charge": 0.28, "angle_from_the_leaving_atom": 123}], "highest_filled_eV": -9.224, "lowest_empty_eV": 0.907}, "etchant_with_its_waters": {"molecules": "2 HF + 3 H₂O", "highest_filled_eV": -11.835}}, "mechanism": "associative: the centre takes a new group, and the bond breaks afterwards", "lowest_path_found": [{"point": "the reactants' complex", "molecules": "Ge₃H₈O₂ + 2 HF + 3 H₂O", "free_energy_at_25_C_kJ_per_mol": {"ωB97M-V": 16.4, "PBE0-D3(BJ)": 11.9, "r²SCAN-D4": 9.5, "LC-ωPBE-D3(BJ)": 17.3, "ωB97M-V in C-PCM": 16.8}, "energy_without_thermal_terms_by_ωB97M-V_kJ_per_mol": -47.4, "centre": "Ge2", "centre's_charge": 0.89, "centre's_neighbours": [{"atoms": "Ge2–Ge5", "group": "GeH₃, which leaves", "length_ang": 2.448, "bond_order": 0.94, "charge": 0.28}, {"atoms": "Ge2–O1", "group": "OH", "length_ang": 1.831, "bond_order": 0.74, "charge": -0.84, "hydrogen_bonds_accepted": 1, "angle_from_the_leaving_atom": 109}, {"atoms": "Ge2–O3", "group": "OH", "length_ang": 1.86, "bond_order": 0.68, "charge": -0.79, "hydrogen_bonds_accepted": 1, "angle_from_the_leaving_atom": 106}, {"atoms": "Ge2–Ge4", "group": "GeH₃", "length_ang": 2.438, "bond_order": 0.95, "charge": 0.3, "angle_from_the_leaving_atom": 125}]}, {"point": "saddle 1", "what": "Between the two ends of its descents, Ge2–F7 forms, H20 moves from F7 to O9 and H24 moves from O9 to O10.", "unstable_mode_per_cm": "384i", "that_mode_mostly_changes": ["O10–H24", "O9–H24"], "free_energy_at_25_C_kJ_per_mol": {"ωB97M-V": 47.8, "PBE0-D3(BJ)": 48.4, "r²SCAN-D4": 39.4, "LC-ωPBE-D3(BJ)": 48.7, "ωB97M-V in C-PCM": 45.5}, "energy_without_thermal_terms_by_ωB97M-V_kJ_per_mol": -1.9, "note": "By ωB97M-V, with the thermal terms, it lies under a neighbouring minimum, and so is no barrier from that side.", "centre": "Ge2", "centre's_charge": 0.93, "centre's_neighbours": [{"atoms": "Ge2–Ge5", "group": "GeH₃, which leaves", "length_ang": 2.441, "bond_order": 0.94, "charge": 0.27}, {"atoms": "Ge2–O1", "group": "OH", "length_ang": 1.954, "bond_order": 0.54, "charge": -0.82, "hydrogen_bonds_accepted": 1, "angle_from_the_leaving_atom": 99}, {"atoms": "Ge2–O3", "group": "OH", "length_ang": 1.852, "bond_order": 0.68, "charge": -0.83, "hydrogen_bonds_accepted": 1, "angle_from_the_leaving_atom": 113}, {"atoms": "Ge2–Ge4", "group": "GeH₃", "length_ang": 2.436, "bond_order": 0.94, "charge": 0.28, "angle_from_the_leaving_atom": 129}, {"atoms": "Ge2–F7", "group": "F", "length_ang": 2.186, "bond_order": 0.24, "charge": -0.65, "hydrogen_bonds_accepted": 1, "angle_from_the_leaving_atom": 84}], "other_changing_bonds": [{"atoms": "F7–H20", "length_ang": 1.389, "bond_order": 0.22}, {"atoms": "O9–H20", "length_ang": 1.049, "bond_order": 0.61}, {"atoms": "O9–H24", "length_ang": 1.149, "bond_order": 0.48}, {"atoms": "O10–H24", "length_ang": 1.279, "bond_order": 0.36}]}, {"point": "intermediate 1", "what": "an adduct", "molecules": "Ge₃H₈O₂F⁻ + HF + H₃O⁺ + 2 H₂O", "free_energy_at_25_C_kJ_per_mol": {"ωB97M-V": 53.3, "PBE0-D3(BJ)": 52.8, "r²SCAN-D4": 45.5, "LC-ωPBE-D3(BJ)": 54.7, "ωB97M-V in C-PCM": 55.5}, "energy_without_thermal_terms_by_ωB97M-V_kJ_per_mol": -13.6, "centre": "Ge2", "centre's_charge": 0.96, "centre's_neighbours": [{"atoms": "Ge2–Ge5", "group": "GeH₃, which leaves", "length_ang": 2.444, "bond_order": 0.93, "charge": 0.26}, {"atoms": "Ge2–O1", "group": "OH", "length_ang": 1.867, "bond_order": 0.65, "charge": -0.8, "hydrogen_bonds_accepted": 1, "angle_from_the_leaving_atom": 117}, {"atoms": "Ge2–O3", "group": "OH", "length_ang": 2.052, "bond_order": 0.42, "charge": -0.79, "hydrogen_bonds_accepted": 2, "angle_from_the_leaving_atom": 92}, {"atoms": "Ge2–Ge4", "group": "GeH₃", "length_ang": 2.442, "bond_order": 0.93, "charge": 0.26, "angle_from_the_leaving_atom": 129}, {"atoms": "Ge2–F6", "group": "F", "length_ang": 1.965, "bond_order": 0.4, "charge": -0.69, "hydrogen_bonds_accepted": 0, "angle_from_the_leaving_atom": 91}]}, {"point": "saddle 2", "what": "Between the two ends of its descents, Ge2–Ge5 breaks, H11 moves from O1 to F7, H20 moves from F7 to Ge5 and H21 moves from O8 to O1.", "unstable_mode_per_cm": "85i", "that_mode_mostly_changes": ["Ge2–Ge5"], "free_energy_at_25_C_kJ_per_mol": {"ωB97M-V": 144.4, "PBE0-D3(BJ)": 144.9, "r²SCAN-D4": 135.0, "LC-ωPBE-D3(BJ)": 163.7, "ωB97M-V in C-PCM": 152.2}, "energy_without_thermal_terms_by_ωB97M-V_kJ_per_mol": 79.3, "centre": "Ge2", "centre's_charge": 1.28, "centre's_neighbours": [{"atoms": "Ge2–Ge5", "group": "GeH₃, which leaves", "length_ang": 3.178, "bond_order": 0.25, "charge": -0.28}, {"atoms": "Ge2–O1", "group": "OH", "length_ang": 1.828, "bond_order": 0.7, "charge": -0.8, "hydrogen_bonds_accepted": 1, "angle_from_the_leaving_atom": 86}, {"atoms": "Ge2–O3", "group": "OH", "length_ang": 1.816, "bond_order": 0.73, "charge": -0.82, "hydrogen_bonds_accepted": 1, "angle_from_the_leaving_atom": 79}, {"atoms": "Ge2–Ge4", "group": "GeH₃", "length_ang": 2.446, "bond_order": 0.9, "charge": 0.33, "angle_from_the_leaving_atom": 89}, {"atoms": "Ge2–F6", "group": "F", "length_ang": 1.843, "bond_order": 0.52, "charge": -0.59, "hydrogen_bonds_accepted": 1, "angle_from_the_leaving_atom": 170}], "other_changing_bonds": [{"atoms": "F7–H20", "length_ang": 0.974, "bond_order": 0.64}, {"atoms": "O8–H21", "length_ang": 1.021, "bond_order": 0.66}]}, {"point": "the products' complex", "molecules": "Ge₂H₅O₂F + GeH₄ + HF + 3 H₂O", "free_energy_at_25_C_kJ_per_mol": {"ωB97M-V": -3.2, "PBE0-D3(BJ)": 10.2, "r²SCAN-D4": -1.0, "LC-ωPBE-D3(BJ)": 2.4, "ωB97M-V in C-PCM": 5.2}, "energy_without_thermal_terms_by_ωB97M-V_kJ_per_mol": -60.1, "centre": "Ge2", "centre's_charge": 1.39, "centre's_neighbours": [{"atoms": "Ge2–Ge5", "group": "GeH₄, which leaves", "length_ang": 4.218, "bond_order": 0, "charge": 0.39}, {"atoms": "Ge2–O1", "group": "OH", "length_ang": 1.786, "bond_order": 0.78, "charge": -0.85, "hydrogen_bonds_accepted": 1}, {"atoms": "Ge2–O3", "group": "OH", "length_ang": 1.807, "bond_order": 0.74, "charge": -0.83, "hydrogen_bonds_accepted": 1}, {"atoms": "Ge2–Ge4", "group": "GeH₃", "length_ang": 2.446, "bond_order": 0.9, "charge": 0.31}, {"atoms": "Ge2–F6", "group": "F", "length_ang": 1.792, "bond_order": 0.6, "charge": -0.6, "hydrogen_bonds_accepted": 0}], "imaginary_modes_counted_as_real_per_cm": ["28i"]}], "barrier": {"at_25_C_kJ_per_mol": {"ωB97M-V": 144.4, "PBE0-D3(BJ)": 144.9, "r²SCAN-D4": 135.0, "LC-ωPBE-D3(BJ)": 163.7, "ωB97M-V in C-PCM": 152.2}, "range_over_the_methods_kJ_per_mol": 28.7, "that_range_as_percent_of_ωB97M-V's_barrier": 20, "by_ωB97M-V_it_runs": "from the separate reactants to saddle 2", "its_parts_by_ωB97M-V_kJ_per_mol": {"energy_in_a_vacuum": 76.5, "the_continuum": 2.8, "zero_point_energy": 8.8, "thermal_enthalpy": -0.8, "minus_T_times_entropy": 57.1}, "the_same_rise_by_the_structures'_B3LYP-D4_kJ_per_mol": 154.5}, "rates": [{"celsius": 25, "barrier_by_ωB97M-V_kJ_per_mol": 144.4, "log10_of_the_rate_per_second_with_1_mol_per_L_of_etchant_with_its_parts_together": {"ωB97M-V": -12.5, "PBE0-D3(BJ)": -12.6, "r²SCAN-D4": -10.9, "LC-ωPBE-D3(BJ)": -15.9, "ωB97M-V in C-PCM": -13.9}}, {"celsius": 80, "barrier_by_ωB97M-V_kJ_per_mol": 155.3, "log10_of_the_rate_per_second_with_1_mol_per_L_of_etchant_with_its_parts_together": {"ωB97M-V": -10.1, "PBE0-D3(BJ)": -10.2, "r²SCAN-D4": -8.7, "LC-ωPBE-D3(BJ)": -12.9, "ωB97M-V in C-PCM": -11.3}}], "other_minima": [{"point": "intermediate 2", "what": "an adduct", "molecules": "Ge₃H₉O₂F + HF + 3 H₂O", "free_energy_at_25_C_kJ_per_mol": {"ωB97M-V": 7.7, "PBE0-D3(BJ)": 14.7, "r²SCAN-D4": 8.3, "LC-ωPBE-D3(BJ)": 14.6, "ωB97M-V in C-PCM": 9.3}, "energy_without_thermal_terms_by_ωB97M-V_kJ_per_mol": -58.0, "centre": "Ge2", "centre's_charge": 0.94, "centre's_neighbours": [{"atoms": "Ge2–Ge5", "group": "GeH₃, which leaves", "length_ang": 2.452, "bond_order": 0.93, "charge": 0.27}, {"atoms": "Ge2–O1", "group": "OH", "length_ang": 1.837, "bond_order": 0.71, "charge": -0.82, "hydrogen_bonds_accepted": 1, "angle_from_the_leaving_atom": 116}, {"atoms": "Ge2–O3", "group": "OH₂", "length_ang": 2.527, "bond_order": 0.17, "charge": -0.76, "hydrogen_bonds_accepted": 0, "angle_from_the_leaving_atom": 83}, {"atoms": "Ge2–Ge4", "group": "GeH₃", "length_ang": 2.446, "bond_order": 0.94, "charge": 0.29, "angle_from_the_leaving_atom": 127}, {"atoms": "Ge2–F6", "group": "F", "length_ang": 1.871, "bond_order": 0.5, "charge": -0.61, "hydrogen_bonds_accepted": 1, "angle_from_the_leaving_atom": 98}]}], "net_reaction": {"about": "That bond's reaction with the neutral reagent, between separate molecules in the continuum with no explicit water, each at 1 mol/L but for water, which is pure. Against eight measured equilibria, ωB97M-V's net reactions are 28 kJ/mol (109%) too favourable for the four in which HF replaces a borate's OH, and 6 (47%) off on average for the rest. Against the NBS tables (Wagman et al., J. Phys. Chem. Ref. Data 11, Suppl. 2, 1982), ωB97M-V in SMD hydrates a lone HF 14 kJ/mol (43%) too weakly, and a water 4 kJ/mol (16%) too strongly, which by itself makes the side with HF too high.", "smiles": "F + [OH][Ge]([OH])([GeH3])[GeH3] >> [GeH4] + [OH][Ge]([OH])([F])[GeH3]", "free_energy_at_25_C_kJ_per_mol": {"ωB97M-V": -57.6, "PBE0-D3(BJ)": -43.6, "r²SCAN-D4": -58.6, "LC-ωPBE-D3(BJ)": -52.6, "CCSD(T)": -48.6, "ωB97M-V in C-PCM": -55.9}, "energy_without_thermal_terms_by_ωB97M-V_kJ_per_mol": -48.8}, "other_saddles_or_held_points": {"about": "These are the structures' own B3LYP-D4 energies, with no thermal terms, above the reactants' complex. None is on the paths above.", "list": [{"between": ["the reactants' complex", "intermediate 2"], "is_a_saddle": true, "energy_kJ_per_mol": 33.0, "changing_bonds_ang": ["Ge–F 2.97"]}, {"between": ["the reactants' complex", "an intermediate with the bond broken and a new group on the centre"], "is_a_saddle": true, "energy_kJ_per_mol": 133.6, "changing_bonds_ang": ["Ge–Ge 3.54", "F–H 1.21", "O–H 1.15"]}, {"between": ["intermediate 2", "an intermediate with the bond broken and a new group on the centre"], "is_a_saddle": true, "energy_kJ_per_mol": 138.7, "changing_bonds_ang": ["O–H 1.56", "Ge–Ge 3.37", "O–H 1.02"]}, {"between": ["intermediate 1", "an intermediate with the bond broken and a new group on the centre"], "is_a_saddle": true, "energy_kJ_per_mol": 141.1, "changing_bonds_ang": ["Ge–Ge 3.63"]}, {"between": ["an intermediate with the bond broken and a new group on the centre", "a side reaction's product"], "is_a_saddle": true, "energy_kJ_per_mol": 150.3, "changing_bonds_ang": ["Ge–Ge 3.69"]}, {"between": ["the reactants' complex", "the products' complex"], "is_a_saddle": true, "energy_kJ_per_mol": 151.9, "changing_bonds_ang": ["Ge–Ge 3.21", "Ge–F 1.85", "F–H 0.98"]}, {"between": ["the products' complex", "an intermediate with the bond broken and a new group on the centre"], "is_a_saddle": true, "energy_kJ_per_mol": 158.2, "changing_bonds_ang": ["O–H 1.25", "O–H 1.04", "Ge–H 1.85", "F–H 1.02", "O–H 1.39", "O–H 1.50"]}, {"between": ["the products' complex", "intermediate 2"], "is_a_saddle": true, "energy_kJ_per_mol": 163.2, "changing_bonds_ang": ["O–H 1.43", "Ge–Ge 3.19", "F–H 0.97", "O–H 1.06"]}, {"between": ["the products' complex", "a side reaction's product"], "is_a_saddle": true, "energy_kJ_per_mol": 165.3, "changing_bonds_ang": ["O–H 1.44", "Ge–Ge 3.07", "Ge–H 2.21", "F–H 0.98", "O–H 1.06"]}]}, "starts_in_the_search": 26290, "series": ["Ge–GeH₃, with OH or GeH₃ on the centre, in which what changes is the number of GeH₃ groups on the centre", "Ge(GeH₃)–GeH₃, with H or OH on the centre, in which what changes is the number of OH groups on the centre", "Ge(GeH₃)–GeH₃, with OH or F on the centre, in which what changes is the number of F groups on the centre", "M(OH)₂ with two M′H₃ groups, one of which leaves, in which what changes is the elements M and M′", "Ge(GeH₃)(OH)₂–GeH₃ with each etchant"], "structures_ang": {"the separate cluster": ["O -1.349 -1.132 1.211", "Ge -0.415 0.057 0.174", "O -1.645 1.314 -0.341", "Ge 1.050 1.229 1.732", "Ge 0.430 -1.097 -1.813", "H -1.805 -1.797 0.670", "H -2.152 1.022 -1.116", "H 0.211 1.858 2.860", "H 2.054 0.228 2.332", "H 1.812 2.332 0.977", "H 1.154 -0.086 -2.721", "H 1.410 -2.206 -1.389", "H -0.755 -1.722 -2.577"], "the reactants' complex": ["O 1.063 0.224 0.911", "Ge 0.840 -0.976 -0.454", "O -1.000 -0.999 -0.722", "Ge 1.374 -3.158 0.494", "Ge 1.827 -0.058 -2.498", "F -1.645 2.365 2.452", "F -2.409 -1.510 1.129", "O -0.102 2.646 0.208", "O -1.629 1.406 -1.721", "O -0.912 0.104 2.722", "H 0.826 1.136 0.618", "H -1.300 -0.142 -1.142", "H 0.981 -4.248 -0.517", "H 2.886 -3.217 0.770", "H 0.587 -3.335 1.804", "H 1.129 -0.681 -3.718", "H 3.328 -0.396 -2.522", "H 1.636 1.469 -2.500", "H -1.357 1.367 2.591", "H -1.793 -1.294 0.302", "H -0.667 2.726 1.008", "H 0.317 3.512 0.087", "H -1.236 1.534 -2.598", "H -1.074 1.945 -1.107", "H -1.554 -0.500 2.284", "H -0.115 0.076 2.120"], "saddle 1": ["O -0.827 -0.844 -2.637", "Ge 0.352 -0.790 -1.080", "O -0.327 0.829 -0.489", "Ge 2.429 -0.586 -2.336", "Ge -0.529 -2.715 0.135", "F -0.786 0.962 -4.218", "F 1.683 -0.580 0.641", "O -1.263 3.551 2.837", "O 0.724 -0.150 2.837", "O -1.238 0.983 1.985", "H -1.744 -1.063 -2.408", "H -0.935 1.179 -1.160", "H 3.092 0.762 -1.991", "H 2.175 -0.654 -3.855", "H 3.381 -1.728 -1.935", "H -1.698 -3.358 -0.640", "H -1.028 -2.268 1.522", "H 0.589 -3.758 0.316", "H -0.810 0.189 -3.534", "H 1.181 -0.375 1.920", "H -1.980 4.080 2.452", "H -0.453 4.028 2.595", "H 0.476 -0.995 3.247", "H -0.236 0.392 2.516", "H -0.980 0.971 1.015", "H -1.250 1.937 2.267"], "intermediate 1": ["O 0.203 1.745 -0.472", "Ge -0.612 0.183 -1.090", "O -1.620 0.171 0.697", "Ge -2.608 0.546 -2.449", "Ge 0.502 -1.924 -0.549", "F 0.513 0.390 -2.688", "F -3.101 -1.705 0.912", "O -0.015 -0.015 2.815", "O 3.721 0.011 0.848", "O 1.664 1.432 1.565", "H 0.736 2.102 -1.202", "H -2.155 0.974 0.801", "H -3.879 0.660 -1.585", "H -2.777 -0.629 -3.433", "H -2.436 1.844 -3.266", "H 2.014 -1.792 -0.831", "H -0.052 -3.035 -1.465", "H 0.300 -2.344 0.919", "H 2.476 0.889 1.285", "H -2.469 -0.889 0.812", "H -0.669 0.005 2.056", "H 0.272 -0.940 2.874", "H 4.405 0.536 0.401", "H 3.425 -0.635 0.184", "H 1.067 0.823 2.150", "H 1.093 1.597 0.708"], "saddle 2": ["O -0.401 -1.201 0.482", "Ge 0.261 0.490 0.680", "O 0.161 1.356 -0.914", "Ge 1.675 1.314 2.498", "Ge 2.879 -0.587 -0.766", "F -1.395 1.098 1.212", "F 2.521 -2.297 1.902", "O -2.481 -1.294 -1.057", "O -1.519 0.309 -2.783", "O -3.861 0.296 0.410", "H 0.303 -1.810 0.200", "H 1.046 1.470 -1.306", "H 1.887 0.139 3.456", "H 2.982 1.767 1.837", "H 0.930 2.478 3.173", "H 4.429 -0.854 -0.634", "H 2.954 0.861 -1.399", "H 2.585 -1.404 -2.083", "H -3.056 0.669 0.832", "H 2.477 -1.669 1.157", "H -1.660 -1.361 -0.454", "H -3.141 -0.736 -0.506", "H -2.167 -0.675 -1.826", "H -2.143 0.991 -3.080", "H -4.367 -0.115 1.129", "H -0.896 0.768 -2.161"], "the products' complex": ["O 0.132 1.889 0.428", "Ge -0.205 1.253 -1.207", "O 0.885 -0.178 -1.373", "Ge -2.496 1.063 -2.043", "Ge -1.530 -2.627 -0.217", "F 0.697 2.496 -2.130", "F 1.513 -1.363 2.555", "O 2.671 -0.604 0.621", "O 2.806 2.052 1.056", "O -0.674 0.254 2.411", "H -0.201 1.290 1.155", "H 0.508 -0.888 -1.919", "H -2.713 2.273 -2.960", "H -3.416 1.092 -0.820", "H -2.577 -0.263 -2.805", "H -1.063 -2.647 -1.683", "H -2.039 -1.220 0.134", "H -2.670 -3.645 -0.029", "H 2.034 -1.038 1.690", "H -0.355 -2.995 0.703", "H 2.024 -0.571 -0.129", "H 1.852 2.121 0.809", "H 3.282 2.562 0.382", "H 2.870 0.357 0.791", "H 0.073 -0.376 2.514", "H -1.404 -0.285 2.067"], "intermediate 2": ["O -1.536 0.518 0.526", "Ge -0.200 -0.577 1.150", "O -0.967 -2.039 -0.762", "Ge -1.061 -2.425 2.501", "Ge 1.912 -0.536 -0.095", "F 0.243 0.683 2.460", "F -0.032 2.037 -2.781", "O 1.454 2.862 1.287", "O -0.439 -0.654 -3.042", "O -0.531 2.732 -0.567", "H -2.085 0.056 -0.127", "H -1.915 -2.242 -0.750", "H -1.034 -2.031 3.988", "H -0.173 -3.660 2.269", "H -2.503 -2.727 2.058", "H 1.902 0.587 -1.142", "H 3.037 -0.284 0.927", "H 2.130 -1.896 -0.779", "H -0.811 -1.541 -1.607", "H -0.981 1.938 -0.160", "H 1.107 2.101 1.800", "H 2.325 2.571 0.973", "H 0.385 -1.001 -3.417", "H -0.276 0.309 -2.930", "H -0.222 2.362 -1.785", "H 0.271 2.860 0.006"]}, "run_times": ["search by a learned potential (OrbMol-v2) plus a model of solvation, 3 runs (26 atoms): 645 to 805 s each on 32 vCPUs (AMD EPYC, Intel Xeon).", "convergence of saddles, with the descents to their ends, by B3LYP-D4 in C-PCM water, in PySCF, 23 runs (26 atoms): 63 to 4,538 s each on 8 vCPUs (AMD EPYC, Intel Xeon).", "relaxation of the lowest candidates by B3LYP-D4 in C-PCM water, in PySCF, 6 runs (26 atoms): 458 to 1,045 s each on 8 vCPUs (AMD EPYC, Intel Xeon).", "vibrations by B3LYP-D4 in C-PCM water, in PySCF, 6 runs (26 atoms): 441 to 752 s each on 32 vCPUs (AMD EPYC, Intel Xeon).", "def2-TZVPD single points in PySCF, in four functionals in SMD water, and in ωB97M-V also in C-PCM and a vacuum, 9 runs (26 atoms): 543 to 798 s each on 8 vCPUs (AMD EPYC, Intel Xeon).", "search by a learned potential (OrbMol-v2) plus a model of solvation, 3 runs (13 atoms): 85 to 165 s each on 16 vCPUs (AMD EPYC, Intel Xeon).", "relaxation of the lowest candidates by B3LYP-D4 in C-PCM water, in PySCF, 6 runs (2 to 13 atoms): 12 to 264 s each on 4 vCPUs (AMD EPYC).", "vibrations by B3LYP-D4 in C-PCM water, in PySCF (13 atoms): 180 s on 16 vCPUs (Intel Xeon).", "vibrations by B3LYP-D4 in C-PCM water, in PySCF, 5 runs (2 to 13 atoms): 7 to 180 s each on 4 vCPUs (AMD EPYC).", "def2-TZVPD single points in PySCF, in four functionals in SMD water, and in ωB97M-V also in C-PCM and a vacuum, 6 runs (2 to 13 atoms): 11 to 161 s each on 4 vCPUs (AMD EPYC).", "search by a learned potential (OrbMol-v2) plus a model of solvation, 3 runs (2 to 10 atoms): 11 to 206 s each on 4 vCPUs (AMD EPYC)."]}